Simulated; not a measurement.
{"material": "amorphous Al₀.₈P₀.₂O₁.₇ on GaN", "family": "amorphous insulators on GaN and silicon carbide", "design": {"channel": "GaN", "host": "Al", "guest": "P", "share": 0.2, "nitrogen": 0}, "what": "one periodic stack of amorphous Al₀.₈P₀.₂O₁.₇ and GaN(0001), with two interfaces", "formula": "Al37Ga120H18N120O87P9", "method": "Quenched from the melt with the learned potential PET-MAD, and partly relaxed in r²SCAN with the channel's inner planes held. The barriers use this stack's line-up, HSE06 edges for the channel, and dielectric-dependent PBE0 edges for the vibrating glass. The channel is two mirrored halves, whose backs are capped with hydrogen and face each other across a gap.", "check_against_measurements": {"summary": "Barriers for holes were compared with 18 photoemission values from three groups, mostly of simple oxides on GaN. A change of insulator within one group's values was 0.63 eV off, against 1.03 eV for predicting no change, but among the metal oxides alone it was hardly better than predicting no change. Barriers for electrons failed the same check (1.6 eV off, no better than no change), and oxynitrides, the interface's own dipole and the other properties are unchecked.", "properties": {"barrier for holes": {"bar": "missed, with an error in a change of 0.63 eV, where 0.5 was allowed and predicting no change gives 1.03", "least_change_taken_as_resolved": "0.65 eV"}}, "failed": {"barrier for electrons": "an error in a change of 1.63 eV, against a bar of 0.50 and 1.60 for predicting no change"}}, "known_limit": "Against 12 measured cases on GaN and SiC, ten of this method's conduction edges were within about 0.8 eV, as often high as low. MgO's was about 3 eV too low, and that of an oxide of Al and Ti 1.5 eV too high. So a change in the barrier for electrons between insulators was no better than predicting none.", "caveats": ["By our own rule, a cell is partly crystallised if its cations' strongest Bragg peak is over half a perfect crystal's. Glassy ones have 0.15 to 0.4 of it, and some lie between.", "The hybrid's gaps of these glasses can miss those of real films by about 2 eV either way. Silica's is 9.9 eV against a measured 8.9 (Afanas'ev and Stesmans, 2000), and MgO's barriers on GaN are 2.3 eV for holes and 0.1 for electrons, against a measured 1.2 and 2.8 (Supardan and colleagues, 2019)."], "against_photoemission": "This very pair wasn't compared. In the check's Al₂O₃ on GaN, the insulator's conduction edge over the channel's valence edge is 0.13 eV above the median of 3 series of measurements (whose values span 0.8 eV), and the barrier for holes is within 0.1 eV of the median of 2 series of measurements (whose values span 0.8 eV). This design may miss by another amount.", "quench_ps": 13.8, "partly_crystallised": false, "strongest_bragg_peak_of_the_cations": 0.241, "barriers_ev": {"electrons": 2.884, "holes": 2.081}, "r2scan_gap_at_one_k_point_ev": 1.777, "largest_force_left_ev_angstrom": 0.061, "structure_from_learned_potential": {"lattice_angstrom": [[9.567, 5.524, 0.0], [-9.567, 5.524, 0.0], [0.0, 0.0, 46.838]], "sites_fractional": [["Ga", 0.0078, 0.501, 0.5982], ["Ga", 0.1628, 0.8279, 0.5989], ["Ga", 0.9957, 0.9959, 0.5979], ["Ga", 0.166, 0.3295, 0.5966], ["Ga", 0.3398, 0.6662, 0.6004], ["Ga", 0.3371, 0.1676, 0.5983], ["Ga", 0.4991, 0.5005, 0.6004], ["Ga", 0.6689, 0.8338, 0.5976], ["Ga", 0.5047, 0.998, 0.5984], ["Ga", 0.6665, 0.3337, 0.5977], ["Ga", 0.8341, 0.6636, 0.5971], ["Ga", 0.8333, 0.1693, 0.597], ["N", 0.1745, 0.6661, 0.5852], ["N", 0.3344, 0.9975, 0.5869], ["N", 0.1661, 0.1613, 0.585], ["N", 0.3328, 0.4977, 0.5858], ["N", 0.5011, 0.8313, 0.5847], ["N", 0.5012, 0.3366, 0.5851], ["N", 0.6646, 0.6647, 0.5851], ["N", 0.834, 0.0028, 0.5848], ["N", 0.6662, 0.1671, 0.5841], ["N", 0.8384, 0.4966, 0.5851], ["N", 0.9969, 0.8322, 0.5844], ["N", 0.0017, 0.333, 0.5841], ["Ga", 0.1684, 0.6665, 0.5437], ["Ga", 0.3335, 0.9994, 0.5441], ["Ga", 0.1665, 0.1657, 0.5433], ["Ga", 0.3339, 0.5006, 0.5438], ["Ga", 0.4996, 0.8327, 0.5434], ["Ga", 0.5001, 0.3344, 0.5435], ["Ga", 0.6657, 0.6659, 0.5435], ["Ga", 0.8335, 0.0003, 0.5431], ["Ga", 0.6663, 0.1666, 0.5429], ["Ga", 0.8342, 0.4991, 0.5433], ["Ga", 0.9996, 0.8332, 0.5431], ["Ga", 0.0001, 0.3336, 0.5428], ["N", 0.0, 0.5, 0.5299], ["N", 0.1667, 0.8333, 0.5299], ["N", 0.0, 0.0, 0.5299], ["N", 0.1667, 0.3333, 0.5299], ["N", 0.3333, 0.6667, 0.5299], ["N", 0.3333, 0.1667, 0.5299], ["N", 0.5, 0.5, 0.5299], ["N", 0.6667, 0.8333, 0.5299], ["N", 0.5, 0.0, 0.5299], ["N", 0.6667, 0.3333, 0.5299], ["N", 0.8333, 0.6667, 0.5299], ["N", 0.8333, 0.1667, 0.5299], ["Ga", 0.0, 0.5, 0.4881], ["Ga", 0.1667, 0.8333, 0.4881], ["Ga", 0.0, 0.0, 0.4881], ["Ga", 0.1667, 0.3333, 0.4881], ["Ga", 0.3333, 0.6667, 0.4881], ["Ga", 0.3333, 0.1667, 0.4881], ["Ga", 0.5, 0.5, 0.4881], ["Ga", 0.6667, 0.8333, 0.4881], ["Ga", 0.5, 0.0, 0.4881], ["Ga", 0.6667, 0.3333, 0.4881], ["Ga", 0.8333, 0.6667, 0.4881], ["Ga", 0.8333, 0.1667, 0.4881], ["N", 0.1667, 0.6667, 0.4745], ["N", 0.3333, 1.0, 0.4745], ["N", 0.1667, 0.1667, 0.4745], ["N", 0.3333, 0.5, 0.4745], ["N", 0.5, 0.8333, 0.4745], ["N", 0.5, 0.3333, 0.4745], ["N", 0.6667, 0.6667, 0.4745], ["N", 0.8333, 1.0, 0.4745], ["N", 0.6667, 0.1667, 0.4745], ["N", 0.8333, 0.5, 0.4745], ["N", 0.0, 0.8333, 0.4745], ["N", 1.0, 0.3333, 0.4745], ["Ga", 0.1667, 0.6667, 0.4327], ["Ga", 0.3333, 1.0, 0.4327], ["Ga", 0.1667, 0.1667, 0.4327], ["Ga", 0.3333, 0.5, 0.4327], ["Ga", 0.5, 0.8333, 0.4327], ["Ga", 0.5, 0.3333, 0.4327], ["Ga", 0.6667, 0.6667, 0.4327], ["Ga", 0.8333, 1.0, 0.4327], ["Ga", 0.6667, 0.1667, 0.4327], ["Ga", 0.8333, 0.5, 0.4327], ["Ga", 0.0, 0.8333, 0.4327], ["Ga", 1.0, 0.3333, 0.4327], ["N", 0.0, 0.5, 0.419], ["N", 0.1667, 0.8333, 0.419], ["N", 0.0, 0.0, 0.419], ["N", 0.1667, 0.3333, 0.419], ["N", 0.3333, 0.6667, 0.419], ["N", 0.3333, 0.1667, 0.419], ["N", 0.5, 0.5, 0.419], ["N", 0.6667, 0.8333, 0.419], ["N", 0.5, 0.0, 0.419], ["N", 0.6667, 0.3333, 0.419], ["N", 0.8333, 0.6667, 0.419], ["N", 0.8333, 0.1667, 0.419], ["Ga", 0.0, 0.5, 0.3772], ["Ga", 0.1667, 0.8333, 0.3772], ["Ga", 0.0, 0.0, 0.3772], ["Ga", 0.1667, 0.3333, 0.3772], ["Ga", 0.3333, 0.6667, 0.3772], ["Ga", 0.3333, 0.1667, 0.3772], ["Ga", 0.5, 0.5, 0.3772], ["Ga", 0.6667, 0.8333, 0.3772], ["Ga", 0.5, 0.0, 0.3772], ["Ga", 0.6667, 0.3333, 0.3772], ["Ga", 0.8333, 0.6667, 0.3772], ["Ga", 0.8333, 0.1667, 0.3772], ["N", 0.1667, 0.6667, 0.3636], ["N", 0.3333, 1.0, 0.3636], ["N", 0.1667, 0.1667, 0.3636], ["N", 0.3333, 0.5, 0.3636], ["N", 0.5, 0.8333, 0.3636], ["N", 0.5, 0.3333, 0.3636], ["N", 0.6667, 0.6667, 0.3636], ["N", 0.8333, 1.0, 0.3636], ["N", 0.6667, 0.1667, 0.3636], ["N", 0.8333, 0.5, 0.3636], ["N", 0.0, 0.8333, 0.3636], ["N", 1.0, 0.3333, 0.3636], ["H", 0.3333, 1.0, 0.3418], ["H", 0.1667, 0.1667, 0.3418], ["H", 0.3333, 0.5, 0.3418], ["H", 0.5, 0.8333, 0.3418], ["H", 0.6667, 0.6667, 0.3418], ["H", 0.6667, 0.1667, 0.3418], ["H", 0.8333, 0.5, 0.3418], ["H", 0.0, 0.8333, 0.3418], ["H", 1.0, 0.3333, 0.3418], ["Ga", 0.9972, 0.4983, 0.0005], ["Ga", 0.1671, 0.8325, 0.0007], ["Ga", 0.0057, 0.9974, 0.0019], ["Ga", 0.1625, 0.3241, 0.0008], ["Ga", 0.3302, 0.6568, 0.9999], ["Ga", 0.3349, 0.1647, 0.9987], ["Ga", 0.4964, 0.4988, 0.9994], ["Ga", 0.6764, 0.8433, 0.9966], ["Ga", 0.4971, 0.9965, 0.995], ["Ga", 0.6673, 0.339, 0.0004], ["Ga", 0.836, 0.6702, 0.0011], ["Ga", 0.8337, 0.1669, 0.0007], ["N", 0.1672, 0.6643, 0.0137], ["N", 0.3353, 0.9983, 0.0127], ["N", 0.1706, 0.1643, 0.0149], ["N", 0.3306, 0.4936, 0.0142], ["N", 0.5013, 0.83, 0.0107], ["N", 0.4997, 0.3348, 0.0139], ["N", 0.665, 0.6696, 0.0113], ["N", 0.8385, 0.002, 0.014], ["N", 0.6632, 0.1663, 0.0118], ["N", 0.834, 0.5012, 0.0145], ["N", 0.0019, 0.8307, 0.0157], ["N", 0.9997, 0.3337, 0.0136], ["Ga", 0.1669, 0.6665, 0.0553], ["Ga", 0.3343, 0.0002, 0.0545], ["Ga", 0.1679, 0.1665, 0.0558], ["Ga", 0.3332, 0.4992, 0.0555], ["Ga", 0.5007, 0.8335, 0.0537], ["Ga", 0.4995, 0.3334, 0.0552], ["Ga", 0.666, 0.6675, 0.0544], ["Ga", 0.8338, 0.9998, 0.0554], ["Ga", 0.6651, 0.1661, 0.0544], ["Ga", 0.8335, 0.5001, 0.0557], ["Ga", 0.0006, 0.833, 0.0563], ["Ga", 0.0002, 0.3336, 0.0554], ["N", 0.0, 0.5, 0.0691], ["N", 0.1667, 0.8333, 0.0691], ["N", 0.0, 0.0, 0.0691], ["N", 0.1667, 0.3333, 0.0691], ["N", 0.3333, 0.6667, 0.0691], ["N", 0.3333, 0.1667, 0.0691], ["N", 0.5, 0.5, 0.0691], ["N", 0.6667, 0.8333, 0.0691], ["N", 0.5, 0.0, 0.0691], ["N", 0.6667, 0.3333, 0.0691], ["N", 0.8333, 0.6667, 0.0691], ["N", 0.8333, 0.1667, 0.0691], ["Ga", 0.0, 0.5, 0.1109], ["Ga", 0.1667, 0.8333, 0.1109], ["Ga", 0.0, 0.0, 0.1109], ["Ga", 0.1667, 0.3333, 0.1109], ["Ga", 0.3333, 0.6667, 0.1109], ["Ga", 0.3333, 0.1667, 0.1109], ["Ga", 0.5, 0.5, 0.1109], ["Ga", 0.6667, 0.8333, 0.1109], ["Ga", 0.5, 0.0, 0.1109], ["Ga", 0.6667, 0.3333, 0.1109], ["Ga", 0.8333, 0.6667, 0.1109], ["Ga", 0.8333, 0.1667, 0.1109], ["N", 0.1667, 0.6667, 0.1246], ["N", 0.3333, 1.0, 0.1246], ["N", 0.1667, 0.1667, 0.1246], ["N", 0.3333, 0.5, 0.1246], ["N", 0.5, 0.8333, 0.1246], ["N", 0.5, 0.3333, 0.1246], ["N", 0.6667, 0.6667, 0.1246], ["N", 0.8333, 1.0, 0.1246], ["N", 0.6667, 0.1667, 0.1246], ["N", 0.8333, 0.5, 0.1246], ["N", 0.0, 0.8333, 0.1246], ["N", 1.0, 0.3333, 0.1246], ["Ga", 0.1667, 0.6667, 0.1664], ["Ga", 0.3333, 1.0, 0.1664], ["Ga", 0.1667, 0.1667, 0.1664], ["Ga", 0.3333, 0.5, 0.1664], ["Ga", 0.5, 0.8333, 0.1664], ["Ga", 0.5, 0.3333, 0.1664], ["Ga", 0.6667, 0.6667, 0.1664], ["Ga", 0.8333, 1.0, 0.1664], ["Ga", 0.6667, 0.1667, 0.1664], ["Ga", 0.8333, 0.5, 0.1664], ["Ga", 0.0, 0.8333, 0.1664], ["Ga", 1.0, 0.3333, 0.1664], ["N", 0.0, 0.5, 0.18], ["N", 0.1667, 0.8333, 0.18], ["N", 0.0, 0.0, 0.18], ["N", 0.1667, 0.3333, 0.18], ["N", 0.3333, 0.6667, 0.18], ["N", 0.3333, 0.1667, 0.18], ["N", 0.5, 0.5, 0.18], ["N", 0.6667, 0.8333, 0.18], ["N", 0.5, 0.0, 0.18], ["N", 0.6667, 0.3333, 0.18], ["N", 0.8333, 0.6667, 0.18], ["N", 0.8333, 0.1667, 0.18], ["Ga", 0.0, 0.5, 0.2218], ["Ga", 0.1667, 0.8333, 0.2218], ["Ga", 0.0, 0.0, 0.2218], ["Ga", 0.1667, 0.3333, 0.2218], ["Ga", 0.3333, 0.6667, 0.2218], ["Ga", 0.3333, 0.1667, 0.2218], ["Ga", 0.5, 0.5, 0.2218], ["Ga", 0.6667, 0.8333, 0.2218], ["Ga", 0.5, 0.0, 0.2218], ["Ga", 0.6667, 0.3333, 0.2218], ["Ga", 0.8333, 0.6667, 0.2218], ["Ga", 0.8333, 0.1667, 0.2218], ["N", 0.1667, 0.6667, 0.2355], ["N", 0.3333, 1.0, 0.2355], ["N", 0.1667, 0.1667, 0.2355], ["N", 0.3333, 0.5, 0.2355], ["N", 0.5, 0.8333, 0.2355], ["N", 0.5, 0.3333, 0.2355], ["N", 0.6667, 0.6667, 0.2355], ["N", 0.8333, 1.0, 0.2355], ["N", 0.6667, 0.1667, 0.2355], ["N", 0.8333, 0.5, 0.2355], ["N", 0.0, 0.8333, 0.2355], ["N", 1.0, 0.3333, 0.2355], ["H", 0.3333, 1.0, 0.2572], ["H", 0.1667, 0.1667, 0.2572], ["H", 0.3333, 0.5, 0.2572], ["H", 0.5, 0.8333, 0.2572], ["H", 0.6667, 0.6667, 0.2572], ["H", 0.6667, 0.1667, 0.2572], ["H", 0.8333, 0.5, 0.2572], ["H", 0.0, 0.8333, 0.2572], ["H", 1.0, 0.3333, 0.2572], ["O", 0.9356, 0.7585, 0.8567], ["O", 0.7067, 0.2059, 0.6877], ["O", 0.3533, 0.1602, 0.8731], ["O", 0.8292, 0.7567, 0.6724], ["Al", 0.6211, 0.0675, 0.7499], ["O", 0.6869, 0.8504, 0.6367], ["Al", 0.4342, 0.7855, 0.7612], ["O", 0.0088, 0.5654, 0.7394], ["O", 0.2184, 0.5503, 0.8234], ["O", 0.3666, 0.1859, 0.9602], ["Al", 0.3585, 0.3125, 0.8865], ["O", 0.5392, 0.7137, 0.6835], ["P", 0.3063, 0.8397, 0.6932], ["O", 0.7689, 0.5898, 0.6324], ["P", 0.3293, 0.6717, 0.9019], ["O", 0.9837, 0.5147, 0.9601], ["O", 0.3937, 0.6793, 0.639], ["O", 0.3032, 0.4398, 0.7814], ["P", 0.8071, 0.0448, 0.9412], ["Al", 0.4862, 0.1159, 0.8647], ["O", 0.1916, 0.9034, 0.8618], ["O", 0.1131, 0.7471, 0.8225], ["O", 0.9927, 0.0056, 0.6387], ["O", 0.806, 0.1622, 0.7401], ["O", 0.3125, 0.5316, 0.9104], ["Al", 0.3032, 0.1064, 0.6979], ["O", 0.945, 0.0774, 0.9271], ["O", 0.533, 0.3628, 0.9083], ["Al", 0.026, 0.8334, 0.9433], ["O", 0.3489, 0.4125, 0.8604], ["Al", 0.881, 0.2459, 0.7752], ["O", 0.4729, 0.7901, 0.9091], ["Al", 0.8316, 0.9079, 0.6605], ["O", 0.1374, 0.9817, 0.9181], ["O", 0.5333, 0.6692, 0.8362], ["Al", 0.1539, 0.6476, 0.9494], ["O", 0.5755, 0.9011, 0.737], ["O", 0.2582, 0.9421, 0.684], ["O", 0.9644, 0.1507, 0.7943], ["O", 0.4833, 0.9729, 0.9571], ["O", 0.1077, 0.1996, 0.7373], ["Al", 0.1437, 0.2636, 0.7746], ["O", 0.3088, 0.6652, 0.8682], ["O", 0.9082, 0.5828, 0.6745], ["O", 0.2844, 0.0902, 0.734], ["O", 0.6411, 0.2658, 0.8733], ["O", 0.8323, 0.3826, 0.7733], ["Al", 0.409, 0.5601, 0.6656], ["O", 0.5087, 0.0489, 0.8316], ["Al", 0.9174, 0.629, 0.8813], ["Al", 0.1573, 0.1546, 0.6488], ["Al", 0.8773, 0.7713, 0.7496], ["O", 0.4463, 0.9611, 0.7776], ["O", 0.4568, 0.6447, 0.743], ["Al", 0.5057, 0.3412, 0.6556], ["O", 0.764, 0.4297, 0.7247], ["O", 0.6716, 0.4055, 0.9625], ["Al", 0.1213, 0.0305, 0.7521], ["O", 0.012, 0.5577, 0.8676], ["Al", 0.1553, 0.2849, 0.7041], ["O", 0.5578, 0.0004, 0.6364], ["O", 0.467, 0.4712, 0.6402], ["Al", 0.6677, 0.1687, 0.6513], ["O", 0.1558, 0.2905, 0.962], ["Al", 0.2028, 0.5239, 0.786], ["Al", 0.2892, 0.437, 0.9431], ["P", 0.6747, 0.3886, 0.8929], ["O", 0.7806, 0.4062, 0.9154], ["O", 0.2667, 0.5869, 0.9624], ["Al", 0.8449, 0.5363, 0.9444], ["O", 0.2846, 0.4344, 0.6873], ["Al", 0.622, 0.2838, 0.7102], ["O", 0.7057, 0.0381, 0.9177], ["Al", 0.5371, 0.8394, 0.657], ["Al", 0.9271, 0.9774, 0.8022], ["Al", 0.5006, 0.3445, 0.9479], ["P", 0.5282, 0.0816, 0.7994], ["Al", 0.149, 0.6341, 0.8453], ["O", 0.1007, 0.7748, 0.6341], ["O", 0.4889, 0.1925, 0.7932], ["O", 0.0609, 0.3757, 0.772], ["O", 0.9528, 0.6826, 0.9173], ["P", 0.0705, 0.8411, 0.8399], ["O", 0.8361, 0.2138, 0.6363], ["O", 0.4715, 0.2395, 0.6874], ["O", 0.6517, 0.4872, 0.677], ["O", 0.4539, 0.893, 0.6831], ["P", 0.6064, 0.7332, 0.8079], ["O", 0.0678, 0.8391, 0.7432], ["Al", 0.2597, 0.9993, 0.8935], ["O", 0.3004, 0.8222, 0.7258], ["O", 0.6812, 0.1235, 0.7886], ["P", 0.8569, 0.4929, 0.751], ["O", 0.0423, 0.4916, 0.6382], ["O", 0.865, 0.6914, 0.9625], ["O", 0.4286, 0.0036, 0.8957], ["O", 0.834, 0.6071, 0.7641], ["O", 0.1765, 0.1505, 0.6855], ["O", 0.5456, 0.1642, 0.7378], ["O", 0.3257, 0.1917, 0.6373], ["O", 0.225, 0.1565, 0.7793], ["Al", 0.1263, 0.1307, 0.939], ["O", 0.0528, 0.9456, 0.8214], ["Al", 0.3591, 0.5562, 0.8457], ["O", 0.8322, 0.1652, 0.9616], ["Al", 0.8268, 0.1522, 0.7029], ["O", 0.5184, 0.7878, 0.7937], ["O", 0.0524, 0.986, 0.9649], ["O", 0.7353, 0.9029, 0.9582], ["O", 0.4559, 0.4731, 0.9588], ["O", 0.248, 0.6853, 0.77], ["Al", 0.1458, 0.733, 0.7471], ["Al", 0.0035, 0.3266, 0.6523], ["Al", 0.0687, 0.6445, 0.6574], ["O", 0.4768, 0.377, 0.7486], ["O", 0.731, 0.5226, 0.876], ["O", 0.756, 0.8531, 0.813], ["O", 0.9454, 0.9348, 0.7672], ["O", 0.1274, 0.2904, 0.6359], ["O", 0.9973, 0.2761, 0.6885], ["O", 0.1548, 0.8001, 0.9612], ["Al", 0.4688, 0.5144, 0.7636], ["O", 0.7469, 0.7579, 0.7281], ["O", 0.2052, 0.694, 0.6812], ["P", 0.789, 0.6067, 0.6652], ["O", 0.2136, 0.6942, 0.9139], ["Al", 0.5987, 0.7627, 0.7202], ["O", 0.7863, 0.9983, 0.6846], ["Al", 0.4035, 0.2075, 0.7613], ["Al", 0.5231, 0.9602, 0.9225], ["O", 0.6055, 0.6203, 0.7886], ["O", 0.6144, 0.2843, 0.6362], ["O", 0.2605, 0.28, 0.9177]]}, "structure_after_r2scan": {"lattice_angstrom": [[9.567, 5.524, 0.0], [-9.567, 5.524, 0.0], [0.0, 0.0, 46.838]], "sites_fractional": [["Ga", 0.0085, 0.5017, 0.5988], ["Ga", 0.1641, 0.8288, 0.5993], ["Ga", 0.9969, 0.9967, 0.5985], ["Ga", 0.1667, 0.3301, 0.5972], ["Ga", 0.3412, 0.6672, 0.6009], ["Ga", 0.3382, 0.1684, 0.5989], ["Ga", 0.5002, 0.5007, 0.6009], ["Ga", 0.67, 0.835, 0.5986], ["Ga", 0.5059, 0.999, 0.5992], ["Ga", 0.6674, 0.3341, 0.5984], ["Ga", 0.835, 0.6641, 0.5976], ["Ga", 0.8345, 0.1704, 0.5977], ["N", 0.175, 0.6664, 0.5855], ["N", 0.3357, 0.9985, 0.5871], ["N", 0.1671, 0.1623, 0.5852], ["N", 0.3339, 0.4983, 0.5862], ["N", 0.5027, 0.8326, 0.5851], ["N", 0.5024, 0.337, 0.5853], ["N", 0.6659, 0.6658, 0.5856], ["N", 0.8351, 0.0037, 0.5852], ["N", 0.6674, 0.1679, 0.5846], ["N", 0.839, 0.4972, 0.5854], ["N", 0.9979, 0.8329, 0.5847], ["N", 0.0026, 0.334, 0.5845], ["Ga", 0.1684, 0.6665, 0.5439], ["Ga", 0.3338, 0.9996, 0.5443], ["Ga", 0.1666, 0.1658, 0.5435], ["Ga", 0.334, 0.5007, 0.5441], ["Ga", 0.4999, 0.8329, 0.5437], ["Ga", 0.5004, 0.3345, 0.5437], ["Ga", 0.6658, 0.6662, 0.5439], ["Ga", 0.8335, 0.0005, 0.5434], ["Ga", 0.6665, 0.1667, 0.5433], ["Ga", 0.8343, 0.4992, 0.5435], ["Ga", 0.9996, 0.8334, 0.5433], ["Ga", 0.0002, 0.3338, 0.5431], ["N", 0.0, 0.5, 0.5299], ["N", 0.1667, 0.8333, 0.5299], ["N", 0.0, 0.0, 0.5299], ["N", 0.1667, 0.3333, 0.5299], ["N", 0.3333, 0.6667, 0.5299], ["N", 0.3333, 0.1667, 0.5299], ["N", 0.5, 0.5, 0.5299], ["N", 0.6667, 0.8333, 0.5299], ["N", 0.5, 0.0, 0.5299], ["N", 0.6667, 0.3333, 0.5299], ["N", 0.8333, 0.6667, 0.5299], ["N", 0.8333, 0.1667, 0.5299], ["Ga", 0.0, 0.5, 0.4881], ["Ga", 0.1667, 0.8333, 0.4881], ["Ga", 0.0, 0.0, 0.4881], ["Ga", 0.1667, 0.3333, 0.4881], ["Ga", 0.3333, 0.6667, 0.4881], ["Ga", 0.3333, 0.1667, 0.4881], ["Ga", 0.5, 0.5, 0.4881], ["Ga", 0.6667, 0.8333, 0.4881], ["Ga", 0.5, 0.0, 0.4881], ["Ga", 0.6667, 0.3333, 0.4881], ["Ga", 0.8333, 0.6667, 0.4881], ["Ga", 0.8333, 0.1667, 0.4881], ["N", 0.1667, 0.6667, 0.4745], ["N", 0.3333, 1.0, 0.4745], ["N", 0.1667, 0.1667, 0.4745], ["N", 0.3333, 0.5, 0.4745], ["N", 0.5, 0.8333, 0.4745], ["N", 0.5, 0.3333, 0.4745], ["N", 0.6667, 0.6667, 0.4745], ["N", 0.8333, 1.0, 0.4745], ["N", 0.6667, 0.1667, 0.4745], ["N", 0.8333, 0.5, 0.4745], ["N", 0.0, 0.8333, 0.4745], ["N", 1.0, 0.3333, 0.4745], ["Ga", 0.1667, 0.6667, 0.4327], ["Ga", 0.3333, 1.0, 0.4327], ["Ga", 0.1667, 0.1667, 0.4327], ["Ga", 0.3333, 0.5, 0.4327], ["Ga", 0.5, 0.8333, 0.4327], ["Ga", 0.5, 0.3333, 0.4327], ["Ga", 0.6667, 0.6667, 0.4327], ["Ga", 0.8333, 1.0, 0.4327], ["Ga", 0.6667, 0.1667, 0.4327], ["Ga", 0.8333, 0.5, 0.4327], ["Ga", 0.0, 0.8333, 0.4327], ["Ga", 1.0, 0.3333, 0.4327], ["N", 0.0, 0.5, 0.419], ["N", 0.1667, 0.8333, 0.419], ["N", 0.0, 0.0, 0.419], ["N", 0.1667, 0.3333, 0.419], ["N", 0.3333, 0.6667, 0.419], ["N", 0.3333, 0.1667, 0.419], ["N", 0.5, 0.5, 0.419], ["N", 0.6667, 0.8333, 0.419], ["N", 0.5, 0.0, 0.419], ["N", 0.6667, 0.3333, 0.419], ["N", 0.8333, 0.6667, 0.419], ["N", 0.8333, 0.1667, 0.419], ["Ga", 0.0, 0.5, 0.3772], ["Ga", 0.1667, 0.8333, 0.3772], ["Ga", 0.0, 0.0, 0.3772], ["Ga", 0.1667, 0.3333, 0.3772], ["Ga", 0.3333, 0.6667, 0.3772], ["Ga", 0.3333, 0.1667, 0.3772], ["Ga", 0.5, 0.5, 0.3772], ["Ga", 0.6667, 0.8333, 0.3772], ["Ga", 0.5, 0.0, 0.3772], ["Ga", 0.6667, 0.3333, 0.3772], ["Ga", 0.8333, 0.6667, 0.3772], ["Ga", 0.8333, 0.1667, 0.3772], ["N", 0.1667, 0.6667, 0.3636], ["N", 0.3333, 1.0, 0.3636], ["N", 0.1667, 0.1667, 0.3636], ["N", 0.3333, 0.5, 0.3636], ["N", 0.5, 0.8333, 0.3636], ["N", 0.5, 0.3333, 0.3636], ["N", 0.6667, 0.6667, 0.3636], ["N", 0.8333, 1.0, 0.3636], ["N", 0.6667, 0.1667, 0.3636], ["N", 0.8333, 0.5, 0.3636], ["N", 0.0, 0.8333, 0.3636], ["N", 1.0, 0.3333, 0.3636], ["H", 0.3333, 1.0, 0.3418], ["H", 0.1667, 0.1667, 0.3418], ["H", 0.3333, 0.5, 0.3418], ["H", 0.5, 0.8333, 0.3418], ["H", 0.6667, 0.6667, 0.3418], ["H", 0.6667, 0.1667, 0.3418], ["H", 0.8333, 0.5, 0.3418], ["H", 0.0, 0.8333, 0.3418], ["H", 1.0, 0.3333, 0.3418], ["Ga", 0.9946, 0.4989, 0.0008], ["Ga", 0.1648, 0.8336, 0.001], ["Ga", 0.0037, 0.9988, 0.002], ["Ga", 0.1602, 0.3251, 0.001], ["Ga", 0.3277, 0.658, 0.0], ["Ga", 0.334, 0.1664, 0.9991], ["Ga", 0.4939, 0.5001, 0.9996], ["Ga", 0.674, 0.8445, 0.9969], ["Ga", 0.4943, 0.9969, 0.9957], ["Ga", 0.6646, 0.3403, 0.0004], ["Ga", 0.8335, 0.671, 0.0013], ["Ga", 0.8311, 0.1677, 0.0009], ["N", 0.1649, 0.6653, 0.0139], ["N", 0.333, 0.9992, 0.0129], ["N", 0.169, 0.1655, 0.0149], ["N", 0.3282, 0.4947, 0.0143], ["N", 0.4993, 0.8306, 0.0111], ["N", 0.4981, 0.3368, 0.0142], ["N", 0.6628, 0.6708, 0.0115], ["N", 0.8366, 0.0032, 0.0141], ["N", 0.661, 0.1674, 0.0119], ["N", 0.8318, 0.502, 0.0146], ["N", 1.0, 0.8321, 0.0157], ["N", 0.9974, 0.3343, 0.0137], ["Ga", 0.1666, 0.6667, 0.0554], ["Ga", 0.3339, 0.0004, 0.0546], ["Ga", 0.1678, 0.1666, 0.0557], ["Ga", 0.3329, 0.4993, 0.0555], ["Ga", 0.5004, 0.8335, 0.0539], ["Ga", 0.4993, 0.3336, 0.0553], ["Ga", 0.6656, 0.6676, 0.0544], ["Ga", 0.8337, 1.0, 0.0554], ["Ga", 0.6647, 0.1663, 0.0544], ["Ga", 0.8331, 0.5001, 0.0558], ["Ga", 0.0005, 0.8332, 0.0563], ["Ga", 0.9999, 0.3336, 0.0554], ["N", 0.0, 0.5, 0.0691], ["N", 0.1667, 0.8333, 0.0691], ["N", 0.0, 0.0, 0.0691], ["N", 0.1667, 0.3333, 0.0691], ["N", 0.3333, 0.6667, 0.0691], ["N", 0.3333, 0.1667, 0.0691], ["N", 0.5, 0.5, 0.0691], ["N", 0.6667, 0.8333, 0.0691], ["N", 0.5, 0.0, 0.0691], ["N", 0.6667, 0.3333, 0.0691], ["N", 0.8333, 0.6667, 0.0691], ["N", 0.8333, 0.1667, 0.0691], ["Ga", 0.0, 0.5, 0.1109], ["Ga", 0.1667, 0.8333, 0.1109], ["Ga", 0.0, 0.0, 0.1109], ["Ga", 0.1667, 0.3333, 0.1109], ["Ga", 0.3333, 0.6667, 0.1109], ["Ga", 0.3333, 0.1667, 0.1109], ["Ga", 0.5, 0.5, 0.1109], ["Ga", 0.6667, 0.8333, 0.1109], ["Ga", 0.5, 0.0, 0.1109], ["Ga", 0.6667, 0.3333, 0.1109], ["Ga", 0.8333, 0.6667, 0.1109], ["Ga", 0.8333, 0.1667, 0.1109], ["N", 0.1667, 0.6667, 0.1246], ["N", 0.3333, 1.0, 0.1246], ["N", 0.1667, 0.1667, 0.1246], ["N", 0.3333, 0.5, 0.1246], ["N", 0.5, 0.8333, 0.1246], ["N", 0.5, 0.3333, 0.1246], ["N", 0.6667, 0.6667, 0.1246], ["N", 0.8333, 1.0, 0.1246], ["N", 0.6667, 0.1667, 0.1246], ["N", 0.8333, 0.5, 0.1246], ["N", 0.0, 0.8333, 0.1246], ["N", 1.0, 0.3333, 0.1246], ["Ga", 0.1667, 0.6667, 0.1664], ["Ga", 0.3333, 1.0, 0.1664], ["Ga", 0.1667, 0.1667, 0.1664], ["Ga", 0.3333, 0.5, 0.1664], ["Ga", 0.5, 0.8333, 0.1664], ["Ga", 0.5, 0.3333, 0.1664], ["Ga", 0.6667, 0.6667, 0.1664], ["Ga", 0.8333, 1.0, 0.1664], ["Ga", 0.6667, 0.1667, 0.1664], ["Ga", 0.8333, 0.5, 0.1664], ["Ga", 0.0, 0.8333, 0.1664], ["Ga", 1.0, 0.3333, 0.1664], ["N", 0.0, 0.5, 0.18], ["N", 0.1667, 0.8333, 0.18], ["N", 0.0, 0.0, 0.18], ["N", 0.1667, 0.3333, 0.18], ["N", 0.3333, 0.6667, 0.18], ["N", 0.3333, 0.1667, 0.18], ["N", 0.5, 0.5, 0.18], ["N", 0.6667, 0.8333, 0.18], ["N", 0.5, 0.0, 0.18], ["N", 0.6667, 0.3333, 0.18], ["N", 0.8333, 0.6667, 0.18], ["N", 0.8333, 0.1667, 0.18], ["Ga", 0.0, 0.5, 0.2218], ["Ga", 0.1667, 0.8333, 0.2218], ["Ga", 0.0, 0.0, 0.2218], ["Ga", 0.1667, 0.3333, 0.2218], ["Ga", 0.3333, 0.6667, 0.2218], ["Ga", 0.3333, 0.1667, 0.2218], ["Ga", 0.5, 0.5, 0.2218], ["Ga", 0.6667, 0.8333, 0.2218], ["Ga", 0.5, 0.0, 0.2218], ["Ga", 0.6667, 0.3333, 0.2218], ["Ga", 0.8333, 0.6667, 0.2218], ["Ga", 0.8333, 0.1667, 0.2218], ["N", 0.1667, 0.6667, 0.2355], ["N", 0.3333, 1.0, 0.2355], ["N", 0.1667, 0.1667, 0.2355], ["N", 0.3333, 0.5, 0.2355], ["N", 0.5, 0.8333, 0.2355], ["N", 0.5, 0.3333, 0.2355], ["N", 0.6667, 0.6667, 0.2355], ["N", 0.8333, 1.0, 0.2355], ["N", 0.6667, 0.1667, 0.2355], ["N", 0.8333, 0.5, 0.2355], ["N", 0.0, 0.8333, 0.2355], ["N", 1.0, 0.3333, 0.2355], ["H", 0.3333, 1.0, 0.2572], ["H", 0.1667, 0.1667, 0.2572], ["H", 0.3333, 0.5, 0.2572], ["H", 0.5, 0.8333, 0.2572], ["H", 0.6667, 0.6667, 0.2572], ["H", 0.6667, 0.1667, 0.2572], ["H", 0.8333, 0.5, 0.2572], ["H", 0.0, 0.8333, 0.2572], ["H", 1.0, 0.3333, 0.2572], ["O", 0.9328, 0.761, 0.8574], ["O", 0.7099, 0.2087, 0.6887], ["O", 0.3485, 0.1615, 0.8736], ["O", 0.8307, 0.7619, 0.6734], ["Al", 0.6211, 0.0662, 0.751], ["O", 0.6885, 0.855, 0.6377], ["Al", 0.4359, 0.7854, 0.7628], ["O", 0.0095, 0.5656, 0.7406], ["O", 0.2152, 0.5517, 0.8239], ["O", 0.3679, 0.1888, 0.9607], ["Al", 0.352, 0.313, 0.8867], ["O", 0.539, 0.7156, 0.6846], ["P", 0.309, 0.8426, 0.694], ["O", 0.7778, 0.5956, 0.6334], ["P", 0.3234, 0.6714, 0.9023], ["O", 0.9787, 0.5161, 0.9605], ["O", 0.3959, 0.6809, 0.6395], ["O", 0.3022, 0.4385, 0.783], ["P", 0.7997, 0.0463, 0.9412], ["Al", 0.4809, 0.1164, 0.8652], ["O", 0.1886, 0.9044, 0.8622], ["O", 0.1083, 0.7468, 0.823], ["O", 0.9952, 0.0085, 0.6393], ["O", 0.806, 0.1627, 0.7411], ["O", 0.3074, 0.5319, 0.9109], ["Al", 0.3057, 0.1096, 0.6987], ["O", 0.9364, 0.0785, 0.9267], ["O", 0.5272, 0.3664, 0.9084], ["Al", 0.0207, 0.8346, 0.9434], ["O", 0.3412, 0.4118, 0.8606], ["Al", 0.881, 0.2463, 0.7761], ["O", 0.4663, 0.7901, 0.9099], ["Al", 0.8343, 0.9131, 0.6613], ["O", 0.1308, 0.9829, 0.9182], ["O", 0.5317, 0.6713, 0.8381], ["Al", 0.1485, 0.6483, 0.9496], ["O", 0.5764, 0.8996, 0.7385], ["O", 0.2621, 0.9459, 0.6847], ["O", 0.9623, 0.15, 0.7948], ["O", 0.4746, 0.9681, 0.9579], ["O", 0.1107, 0.2035, 0.7379], ["Al", 0.1434, 0.2635, 0.7753], ["O", 0.3036, 0.6648, 0.8688], ["O", 0.9148, 0.5931, 0.6763], ["O", 0.2851, 0.0903, 0.7348], ["O", 0.6341, 0.2683, 0.8736], ["O", 0.8326, 0.3833, 0.7744], ["Al", 0.4123, 0.5622, 0.6662], ["O", 0.5072, 0.0488, 0.8326], ["Al", 0.9136, 0.6301, 0.8815], ["Al", 0.1603, 0.1574, 0.6495], ["Al", 0.8784, 0.771, 0.7503], ["O", 0.4459, 0.9594, 0.7788], ["O", 0.4574, 0.644, 0.7447], ["Al", 0.512, 0.3459, 0.6567], ["O", 0.7643, 0.4304, 0.7259], ["O", 0.6676, 0.4096, 0.9629], ["Al", 0.1222, 0.0293, 0.753], ["O", 0.0072, 0.5578, 0.868], ["Al", 0.1586, 0.2883, 0.7048], ["O", 0.5579, 0.0027, 0.6374], ["O", 0.4717, 0.4736, 0.6408], ["Al", 0.6704, 0.1709, 0.6523], ["O", 0.1497, 0.2907, 0.9622], ["Al", 0.202, 0.5233, 0.7866], ["Al", 0.2833, 0.4371, 0.9434], ["P", 0.6688, 0.3913, 0.8932], ["O", 0.7728, 0.4063, 0.9159], ["O", 0.2609, 0.5871, 0.9628], ["Al", 0.84, 0.5379, 0.9446], ["O", 0.2888, 0.436, 0.6879], ["Al", 0.6238, 0.2831, 0.7116], ["O", 0.6967, 0.0405, 0.9183], ["Al", 0.5367, 0.8406, 0.6578], ["Al", 0.9248, 0.977, 0.8027], ["Al", 0.497, 0.3476, 0.9479], ["P", 0.527, 0.0806, 0.8004], ["Al", 0.1437, 0.6331, 0.8456], ["O", 0.1053, 0.7789, 0.6348], ["O", 0.4859, 0.1901, 0.7943], ["O", 0.0605, 0.3756, 0.7729], ["O", 0.9485, 0.6829, 0.9176], ["P", 0.0671, 0.8418, 0.8403], ["O", 0.8381, 0.2154, 0.6371], ["O", 0.4749, 0.2436, 0.6885], ["O", 0.657, 0.4932, 0.6778], ["O", 0.4577, 0.8964, 0.6844], ["P", 0.6055, 0.7325, 0.8096], ["O", 0.0689, 0.8383, 0.7444], ["Al", 0.2538, 0.0012, 0.8937], ["O", 0.3008, 0.8235, 0.7265], ["O", 0.6803, 0.1238, 0.7897], ["P", 0.8575, 0.4936, 0.7521], ["O", 0.0415, 0.4935, 0.6391], ["O", 0.861, 0.6928, 0.9629], ["O", 0.4225, 0.0058, 0.8966], ["O", 0.835, 0.6076, 0.7654], ["O", 0.1785, 0.1529, 0.6862], ["O", 0.5461, 0.1633, 0.7389], ["O", 0.328, 0.1936, 0.6379], ["O", 0.2242, 0.1556, 0.7801], ["Al", 0.1158, 0.1307, 0.9384], ["O", 0.0503, 0.9466, 0.822], ["Al", 0.3552, 0.5574, 0.8461], ["O", 0.8281, 0.1668, 0.9619], ["Al", 0.8313, 0.1567, 0.704], ["O", 0.519, 0.7886, 0.7953], ["O", 0.045, 0.9875, 0.9646], ["O", 0.7292, 0.905, 0.9583], ["O", 0.4496, 0.4733, 0.9593], ["O", 0.2493, 0.6857, 0.7709], ["Al", 0.1475, 0.7329, 0.7479], ["Al", 0.0056, 0.3289, 0.6531], ["Al", 0.0716, 0.6484, 0.6581], ["O", 0.4776, 0.377, 0.7503], ["O", 0.727, 0.5262, 0.8766], ["O", 0.7558, 0.8516, 0.8144], ["O", 0.9455, 0.9347, 0.7678], ["O", 0.1289, 0.2923, 0.6365], ["O", 0.0008, 0.2815, 0.6894], ["O", 0.1487, 0.8004, 0.9616], ["Al", 0.4684, 0.5131, 0.7653], ["O", 0.7461, 0.7558, 0.7293], ["O", 0.2092, 0.6973, 0.6816], ["P", 0.7942, 0.6131, 0.6662], ["O", 0.2073, 0.6935, 0.9142], ["Al", 0.5978, 0.7604, 0.7216], ["O", 0.7937, 0.0043, 0.6858], ["Al", 0.403, 0.2071, 0.7623], ["Al", 0.5143, 0.9597, 0.9232], ["O", 0.6021, 0.617, 0.7909], ["O", 0.619, 0.2882, 0.6372], ["O", 0.255, 0.2799, 0.918]]}, "definitions": "The barrier for holes is the channel's valence edge less the insulator's, and that for electrons is the insulator's conduction edge less the channel's. By our own rule, the glass's valence edge passes over one filled level for every 20 anions, which in oxides usually puts it 0.2 to 0.7 eV under the highest, and with nitrogen can put it further. Its conduction edge passes over up to as many empty levels that are spread over fewer than ten atoms.", "run_times": ["r²SCAN and HSE06 on the channel's crystal (4 atoms): 11 s on 16 vCPUs (Intel Xeon).", "melt, quench and vibrations of the glass with PET-MAD, 6 runs (119 atoms): 1,137 to 1,260 s each on 4 vCPUs (Intel Xeon).", "r²SCAN relaxation of the glass in the DFT code, 6 runs (119 atoms): 108 to 383 s each on 16 vCPUs (AMD EPYC, Intel Xeon).", "levels of the glass in the DFT code, once with HSE06 and twice with dielectric-dependent PBE0, 6 runs (119 atoms): 293 to 445 s each on 16 vCPUs (AMD EPYC).", "melt and quench of the insulator on the channel with PET-MAD, 10 runs (301 atoms): 725 to 1,901 s each on 16 vCPUs (AMD EPYC, Intel Xeon).", "r²SCAN relaxation of the stack in the DFT code, 10 runs (391 atoms): 341 to 1,658 s each on 16 vCPUs (AMD EPYC, Intel Xeon)."]}